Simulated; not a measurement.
{"formula": "ZrTiSbP", "space_group": "P-6m2", "property": "Bader charges", "method": {"name": "r²SCAN, with Bader's analysis of the density", "program": "our DFT code", "known_error": "In our tests on over 100 crystals, our DFT code's and VASP's mean charges of an element differed by 0.01 e in the median, and by about 0.3 e at most, in perchlorates, where our DFT code's match a calculation with all the electrons."}, "notes": ["Sites are numbered by element in the order of the structure's list, and are given only where an element's atoms differ by 0.05 e or more.", "A Bader charge is not an oxidation state: in a salt it's usually smaller, and in an alloy it also counts how the atoms share the space.", "Our own script averages the atoms' charges, and gives any maximum of the density on a bond between two like atoms of a non-metal or metalloid to those atoms.", "Electrons between the atoms, as in an electride, count as an atom's unless the density has a maximum there.", "The values leave out spin–orbit coupling."], "structure": {"cell": {"a": 3.745, "c": 12.937}, "sites": [["Zr", "2g", 0, 0, 0.3455], ["Ti", "2h", "1/3", "2/3", 0.1418], ["Sb", "1a", 0, 0, 0], ["Sb", "1d", "1/3", "2/3", 0.5], ["P", "2i", "2/3", "1/3", 0.2346]], "relaxed_in": "r²SCAN", "starting_structure": "a calculated one from the Open Quantum Materials Database"}, "values": {"mean_charges_e": {"Zr": 1.58, "Ti": 1.4, "Sb": -1.16, "P": -1.82}, "charges_of_unlike_sites_e": {"Sb1": -1.06, "Sb2": -1.25}, "mean_basin_volumes_Å3": {"Zr": 14.5, "Ti": 10.7, "Sb": 30.2, "P": 23.2}}, "ground_state": {"method": "r²SCAN", "program": "our DFT code", "energy_above_hull_meV_per_atom": 11, "magnetic_order": "none"}, "run_times": {"this_property": ["Our DFT code, r²SCAN single point with Bader charges (8 atoms, 676 k-points): 23 s on 4 vCPUs (AMD EPYC)."]}}